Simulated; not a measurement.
{"formula": "La12Ni5Zn", "space_group": "Immm", "property": "plasma frequency and Fermi velocity", "method": {"name": "r²SCAN", "program": "The DFT code and BoltzTraP2 26.3.1", "known_error": "In our tests on 28 metals, its plasma frequencies missed the measured ones by 13% in the median and were mostly too high, most of all in the magnets Fe and FeSn, at 1.7 and 2.6 times the measured."}, "notes": ["BoltzTraP2 interpolated the bands from 1245 irreducible k-points. The sums over the Fermi surface are at 300 K, without spin–orbit coupling. The plasma frequency is Drude's, unscreened. All electrons are taken to have one mean free path λ, which isn't calculated. Correlations that make electrons heavier are left out."], "structure": {"cell": {"a": 9.675, "b": 10.147, "c": 10.399}, "sites": [["La", "8l", 0, 0.1888, 0.1991], ["La", "8m", 0.3041, 0, 0.3293], ["La", "8n", 0.3062, 0.1748, 0], ["Ni", "2a", 0, 0, 0], ["Ni", "4g", 0, 0.3674, 0], ["Ni", "4j", 0.5, 0, 0.1316], ["Zn", "2c", 0.5, 0.5, 0]], "relaxed_in": "r²SCAN", "starting_structure": "a calculated one from the Alexandria database"}, "values": {"plasma_frequency_eV": 1.92, "rms_fermi_velocity_1e5_m_per_s": 2.15, "resistivity_times_mean_free_path_1e-16_ohm_m2": 31.2, "lowest_plasma_frequency_eV": 1.86, "highest_plasma_frequency_eV": 2.0, "resistivity_times_mean_free_path_along_best_axis_1e-16_ohm_m2": 29.4, "resistivity_times_mean_free_path_along_worst_axis_1e-16_ohm_m2": 32.9}, "ground_state": {"method": "r²SCAN", "program": "dft", "energy_above_hull_meV_per_atom": 8, "magnetic_order": "none"}, "notes_on_the_results": {"notes": ["The plasma frequency is 2.00 eV along c, 1.91 along a and 1.86 along b, with a root mean square of 1.92. On their own k-mesh, these sums have 0.87 states per eV and atom at the Fermi level.", "The resistivity times λ is 29.4 × 10⁻¹⁶ Ω m² along c, 31.5 along b and 32.9 along a, with a harmonic mean of 31.2."]}, "run_times": {"this_property": ["r²SCAN single point with band energies, 10 runs (18 atoms, 96 k-points): from 33 s (bands at 38 k-points) to 3.7 min (bands at 623 k-points) on 16 vCPUs (Intel Xeon), summing to 19 min.", "BoltzTraP2, band interpolation and Boltzmann transport, 5 runs (18 atoms, 11 bands): from 4 s (38 irreducible k-points) to 17 s (1,245 irreducible k-points) on 4 vCPUs (AMD EPYC), summing to 36 s.", "Together these used 5.1 vCPU-hours."]}}